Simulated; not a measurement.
{"material": "amorphous Zr₃₂B₂₉Ti₂₄Ni₁₅", "family": "amorphous metals", "design": {"base": "Zr", "second": "Ni", "second_percent": 15, "third": "Ti", "third_percent": 24, "fourth": "B", "fourth_percent": 29}, "nominal_atomic_percent": {"B": 29.0, "Ni": 15.0, "Ti": 24.0, "Zr": 32.0}, "method": "One cell of this glass, which learned potentials quenched from the melt and DFT then relaxed. One cell's values scatter about the glass's. So fast a quench leaves more disorder than a real glass has, and the composition may really crystallise or unmix. VASP then calculated the cells in r²SCAN at one k-point, without spin. A cell counts as relaxed if no force is over 0.15 eV/Å. For the moduli, our DFT code relaxed the atoms of this cell further, to a tolerance of 0.01 eV/Å, in r²SCAN at one k-point, at VASP's volume and with spin treated as in VASP. No atom moved by more than 0.10 Å. Our DFT code then relaxed the atoms again under each of six strains, at ±1%. A cell gives no moduli if an atom then moves by over 0.15 Å. One k-point is coarse for a metal, so a finer mesh could move the moduli either way. The moduli are Voigt's averages, an upper bound. Neighbours are counted within the mean of their solid-angle shells (but within 0.4 Å of the sum of their covalent radii for a pair of B or P with B, Si, P or Ge), and their means are over the atoms. The mean bond length averages each kind of bond's median. The formation energy is from the elements' crystals and molecules, whose runs had their own cutoff and k-meshes, with no correction.", "check_against_measurements": {"summary": "Against measurements on amorphous metals, this method's mean error, and its root-mean-square error in a change, were: density 3% high and 9% (31 cases); Young's modulus 9% low and 17% (58 cases, and 2 with no value). Over amorphous materials of all sorts, they were 1% high and 2% for 50 bond lengths, and 1% high and 13% for 53 coordination numbers. No formation energy or thermal conductivity was compared. Magnetisations were compared almost only for alloys rich in Fe, Co and Ni. The spins start parallel, so a dilute alloy can keep a moment here and really be no ferromagnet, as Co₄₅Y₅₅ did, with 0.12 T. Moduli for which DFT relaxed the atoms under strain, as here, weren't compared with measurements. In those that were, a learned potential proposed how the atoms shift, which relaxes them less fully, and so gives stiffer values. So this record's method is probably further below measured moduli, on average, than that comparison shows.", "properties": {"density": {"bar": "missed, with an error in a change of 9%, against a bar of 5.5% and 80% for predicting no change", "least_change_taken_as_resolved": "10%"}, "Young's modulus": {"bar": "unchecked", "least_change_taken_as_resolved": "22%"}}}, "atoms_in_the_cell": {"B": 28, "Ni": 15, "Ti": 23, "Zr": 31}, "density_g_per_cm3": 5.963, "youngs_modulus_gpa": 111.137, "mean_coordination": 11.258, "mean_bond_length_angstrom": 2.724, "formation_energy_ev_per_atom": -0.308, "bulk_modulus_gpa": 133.559, "shear_modulus_gpa": 40.82, "failures": [], "structure_from_the_learned_potential": {"cubic_cell_side_angstrom": 11.251, "positions_angstrom": {"B": [[8.601, 0.008, 10.208], [8.509, 6.031, 7.717], [1.216, 11.089, 5.552], [8.278, 6.41, 6.103], [9.321, 0.463, 8.674], [0.545, 10.214, 11.175], [0.129, 4.162, 3.396], [10.105, 4.655, 2.177], [8.843, 0.682, 2.835], [0.765, 6.207, 8.619], [9.399, 3.424, 10.449], [7.554, 3.727, 4.15], [0.391, 7.91, 8.198], [4.4, 3.784, 8.874], [2.112, 9.826, 0.517], [1.386, 7.377, 4.834], [2.409, 5.978, 0.661], [1.528, 2.984, 6.473], [4.402, 10.77, 7.904], [9.325, 10.606, 7.353], [6.86, 6.761, 7.269], [10.234, 1.173, 2.002], [3.254, 5.73, 2.382], [6.477, 8.099, 8.477], [7.68, 8.751, 1.816], [5.772, 1.722, 1.558], [3.609, 6.694, 10.718], [5.867, 0.136, 4.192]], "Ni": [[1.567, 2.715, 10.966], [1.781, 4.851, 7.288], [8.648, 4.587, 9.074], [7.891, 4.872, 2.475], [7.261, 6.462, 9.298], [11.164, 2.914, 1.751], [11.16, 3.792, 5.547], [5.844, 9.108, 0.966], [5.657, 6.95, 10.964], [8.369, 1.396, 7.021], [4.249, 5.2, 0.713], [6.995, 1.8, 3.377], [0.661, 9.159, 1.782], [5.075, 11.241, 5.983], [10.921, 8.1, 3.914]], "Ti": [[10.373, 9.855, 9.286], [2.565, 4.898, 9.806], [3.94, 2.439, 0.029], [9.574, 2.583, 3.851], [5.506, 9.193, 3.649], [7.645, 8.746, 10.633], [2.345, 2.524, 8.612], [9.366, 5.504, 4.112], [6.507, 4.27, 7.809], [9.556, 10.445, 0.947], [6.43, 6.813, 2.033], [2.361, 9.868, 7.505], [8.521, 8.358, 7.468], [6.379, 2.238, 5.626], [2.23, 3.772, 1.935], [8.393, 5.341, 0.193], [1.219, 2.005, 4.289], [2.091, 4.77, 4.59], [3.722, 6.968, 4.247], [8.002, 2.167, 9.263], [6.978, 10.907, 2.25], [2.922, 0.991, 6.439], [5.104, 1.736, 8.361]], "Zr": [[6.182, 0.414, 10.791], [6.225, 5.656, 5.132], [9.886, 6.993, 9.567], [8.036, 10.954, 5.188], [4.686, 6.239, 8.397], [10.713, 1.351, 10.535], [10.755, 10.736, 3.722], [5.31, 8.722, 6.478], [2.442, 9.6, 4.209], [4.13, 10.95, 1.45], [8.268, 8.137, 4.261], [0.989, 6.469, 2.609], [4.039, 1.597, 3.642], [1.488, 7.893, 10.392], [7.018, 10.654, 8.252], [10.758, 6.357, 6.423], [0.028, 4.89, 11.242], [8.744, 3.849, 6.352], [5.36, 3.984, 2.742], [8.277, 2.375, 1.097], [9.693, 7.47, 1.5], [1.361, 0.656, 1.57], [2.385, 7.256, 6.944], [3.984, 3.706, 6.377], [11.062, 1.118, 6.944], [3.563, 8.0, 1.505], [6.099, 4.088, 10.628], [2.488, 0.052, 9.888], [11.1, 9.253, 6.244], [4.496, 9.04, 9.737], [10.992, 3.827, 8.463]]}}, "structure_relaxed_by_dft": {"cubic_cell_side_angstrom": 11.25, "positions_angstrom": {"B": [[8.59, 0.015, 10.223], [8.504, 6.051, 7.697], [1.133, 11.094, 5.505], [8.232, 6.374, 6.067], [9.293, 0.42, 8.662], [0.573, 10.241, 11.22], [0.129, 4.169, 3.358], [10.162, 4.801, 2.129], [8.84, 0.702, 2.872], [0.776, 6.23, 8.732], [9.518, 3.423, 10.463], [7.604, 3.765, 4.087], [0.463, 7.979, 8.274], [4.41, 3.743, 8.836], [2.072, 9.842, 0.726], [1.37, 7.253, 4.847], [2.421, 6.002, 0.631], [1.514, 2.924, 6.522], [4.29, 10.735, 7.896], [9.295, 10.593, 7.344], [6.848, 6.726, 7.229], [10.254, 1.173, 2.039], [3.288, 5.78, 2.279], [6.459, 8.077, 8.431], [7.698, 8.737, 1.785], [5.853, 1.758, 1.479], [3.622, 6.719, 10.708], [5.866, 0.212, 4.121]], "Ni": [[1.598, 2.812, 10.959], [1.795, 4.837, 7.348], [8.769, 4.637, 9.048], [7.963, 5.048, 2.496], [7.239, 6.434, 9.271], [11.125, 2.984, 1.696], [11.13, 3.695, 5.524], [5.833, 9.164, 0.948], [5.68, 6.926, 10.968], [8.355, 1.415, 7.059], [4.263, 5.177, 0.625], [7.037, 1.803, 3.332], [0.569, 9.14, 1.839], [5.132, 0.003, 5.956], [10.876, 7.991, 3.938]], "Ti": [[10.392, 9.846, 9.263], [2.591, 4.899, 9.762], [3.909, 2.439, 0.035], [9.59, 2.593, 3.799], [5.434, 9.28, 3.721], [7.62, 8.74, 10.634], [2.333, 2.394, 8.628], [9.496, 5.498, 4.151], [6.539, 4.239, 7.797], [9.599, 10.429, 0.924], [6.403, 6.886, 2.004], [2.017, 9.991, 7.766], [8.441, 8.371, 7.352], [6.38, 2.264, 5.565], [2.23, 3.773, 1.989], [8.285, 5.302, 0.109], [1.223, 1.94, 4.319], [1.902, 4.852, 4.745], [3.686, 6.954, 4.202], [8.06, 2.192, 9.287], [7.039, 10.867, 2.27], [2.957, 0.92, 6.385], [5.185, 1.722, 8.307]], "Zr": [[6.164, 0.366, 10.778], [6.182, 5.602, 5.119], [9.841, 7.092, 9.553], [7.989, 10.98, 5.221], [4.693, 6.196, 8.341], [10.811, 1.3, 10.451], [10.659, 10.639, 3.716], [5.188, 8.747, 6.536], [2.428, 9.588, 4.249], [4.182, 11.053, 1.601], [8.231, 8.148, 4.2], [0.991, 6.448, 2.566], [4.059, 1.739, 3.756], [1.491, 7.933, 10.444], [6.982, 10.602, 8.235], [10.723, 6.322, 6.559], [0.05, 4.992, 11.142], [8.751, 3.842, 6.316], [5.533, 3.972, 2.542], [8.328, 2.36, 1.06], [9.63, 7.37, 1.481], [1.332, 0.693, 1.657], [2.358, 7.273, 6.998], [3.968, 3.663, 6.372], [11.087, 1.065, 7.028], [3.58, 8.048, 1.481], [6.107, 3.944, 10.565], [2.701, 0.003, 10.087], [11.089, 9.211, 6.229], [4.51, 8.942, 9.682], [11.034, 3.756, 8.4]]}}, "run_times": ["tight r²SCAN relaxation in our DFT code, 6 runs (97 to 103 atoms): 33 to 93 s each on 16 vCPUs (AMD EPYC).", "r²SCAN relaxations in our DFT code at a strain of each sign, 23 runs (97 to 103 atoms): 62 to 271 s each on 16 vCPUs (AMD EPYC, Intel Xeon)."]}